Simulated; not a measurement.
{"formula": "YMoN3", "space_group": "C2/c", "property": "band gap under pressure", "method": {"name": "r²SCAN, from cells of slightly less and more volume with the shape and atoms relaxed, at 0 K", "program": "dft", "known_error": "In our tests of r²SCAN on nine mostly stiff crystals without moments, the gap's dE/d ln V was on average 1.0 eV from the measured one and its dE/dP 7 meV per GPa, though a soft crystal's error per GPa can be many times that."}, "notes": ["The remaining notes are on the crystal's structure and ground state.", "The gap in r²SCAN is typically 20 to 30% too narrow, by our tests."], "caution": "Some of these results are doubtful; see the notes after them.", "values": {"gap_slope_with_pressure_meV_per_GPa": null, "gap_slope_with_log_volume_eV": null, "least_direct_gap_slope_with_log_volume_eV": -2.79, "hydrostatic_bulk_modulus_GPa": 43.7}, "structure": {"cell": {"a": 10.925, "b": 9.395, "c": 6.199, "beta": 110.72}, "sites": [["Y", "4e", 0, 0.0871, 0.25], ["Y", "4e", 0, 0.698, 0.25], ["Mo", "8f", 0.2097, 0.4078, 0.2359], ["N", "8f", 0.1107, 0.1117, 0.6523], ["N", "8f", 0.1344, 0.2414, 0.1515], ["N", "8f", 0.1417, 0.495, 0.4532]], "relaxed_in": "r²SCAN", "starting_structure": "a calculated one from the Materials Project"}, "ground_state": {"method": "r²SCAN", "program": "dft", "energy_above_hull_meV_per_atom": 0, "band_gap_eV": 2.32, "magnetic_order": "none"}, "notes_on_the_results": {"notes": ["With 2% less and more volume (steps of 0.02 in ln V), and the shape and atoms relaxed, the pressure changes by +0.82 and −0.93 GPa, which is a bulk modulus of 43.7 GPa. Each 1% of volume changes a by 0.37%, b by 0.50% and c by 0.39%, and the angles too.", "The r²SCAN gap changes by +31 meV when squeezed and by −22 meV when stretched. Those make no single slope. The squeezed side alone gives a dE/d ln V of −1.56 eV and the stretched side −1.12, and neither counts as a result.", "The least direct gap changes by +53 meV when squeezed and by −59 meV when stretched, so its dE/d ln V is −2.79 eV and its dE/dP is 63.9 meV per GPa."]}, "run_times": {"this_property": ["r²SCAN relaxation in a fixed cell, 9 runs (20 atoms, 120 k-points): from 24 s (3 steps) to 78 s (7 steps) on 16 vCPUs, summing to 8.1 min.", "r²SCAN single point with band energies, 3 runs (20 atoms): from 7 s (36 k-points, bands at 63 k-points) to 13 s (32 k-points, bands at 51 k-points) on 16 vCPUs, summing to 28 s.", "Together these used 2.3 vCPU-hours."]}}